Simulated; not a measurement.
{"material": "La on AlAs(110)", "family": "semiconductors under one contact", "design": {"semiconductor": "AlAs", "face": "(110)", "contact": "La"}, "name": "La on AlAs(110)", "semiconductor": "AlAs", "semiconductor_face": "(110)", "contact": "La", "contact_structure": "fcc", "contact_space_group": "Fm-3m", "spin": "none, so any magnetic order is left out", "terminating_element": null, "segregated_element": null, "method": "Periodic cells of alternating semiconductor and contact, each with two interfaces and its own orientation of the contact, which takes the strain. The learned potential PET-MAD chose each cell's endings and arrangement. Our DFT code then relaxed all but the semiconductor's middle in r²SCAN (PAW, 480 eV). A barrier joins r²SCAN's Fermi level to the bulk's HSE06 band edges through the electrostatic potential in that middle, with spin–orbit coupling in the valence edge. It and the interface energy are means of the cell's two interfaces. The interface energy is against the bulk semiconductor and the strained contact, whose strain energy is the learned potential's, at the chemical potentials given, which are in the middle of any range that is left free, and against the pure element for any added atoms. That with no reservoir has each cell at the potentials that favour it least, of those that the two crystals allow. A relaxation has settled once its forces are under 0.12 eV/Å and the next step promises under 0.03 eV, or once they are under 0.35 eV/Å and two steps have gained under 0.03 eV.", "check_against_measurements": {"summary": "The calculated electron barriers were compared with 84 published values, for cleanly laid metals and a few silicides on 16 semiconductors, and their difference between two semiconductors under one contact was 0.42 eV off (root mean square), or 0.38 eV without two partly finished cases. Diamond, SiC, GaN and ZnO were then set aside, as their barriers had been 0.6 to 1.2 eV off in separate checks of changing the contact, and on the other eleven it was 0.30 eV off, against 0.58 eV for predicting none, with barriers that were 0.16 eV too low on average, and nearly 0.4 eV on ZnS, ZnTe and CdTe. The difference between two contacts on one III–V crystal was worse than predicting none, and so was that between two nitrides or other such compounds on Si or Ge. On Ge, counting a later comparison, six of the seven contacts that were calculated under 0.35 eV measure 0.49 to 0.60. The ordered alloys, InAs, GaSb, AlSb, AlP, BP, BAs, BeTe, CdSe, the polar faces of CdS, compound contacts on any of these but Si and Ge, hole barriers, interface energies and the effect of changing the face are unchecked.", "properties": {"electron barrier": {"bar": "missed, with an error in a change of 0.42 eV, against a bar of 0.40 and 1.50 for predicting no change, once two partly finished cases are counted", "least_change_taken_as_resolved": "0.45 eV"}}, "failed": {"a barrier's change between two contacts on one III–V crystal": "an error in a change of 0.22 eV, against a bar of 0.40 and 0.17 for predicting no change", "a barrier's change between two nitrides or other such compounds on Si or Ge": "an error in a change of 0.36 eV, against a bar of 0.40 and 0.26 for predicting no change"}}, "notes": ["arsenic's chemical potential is against its layers as r²SCAN relaxed them, which lie much further apart than in grey arsenic", "every interface is clean and at 0 K; the search lets the outer 3 to 4 Å of each crystal mix, which for a reactive metal can take up most or all of the contact, as that may be only 11 Å thick", "the search is short and can miss the lowest arrangement, and the barriers have no image lowering or band bending", "the k-mesh is shifted to leave out the zone's centre, so states at a band's very edge aren't sampled; a negative barrier means that the Fermi level lies in the band, and its size is rough", "VASP supplied the band edges' small steps from the k-mesh to the true extrema, and the spin–orbit shift"], "caution": "Some of these results are doubtful; see the notes after them.", "electron_barrier_eV": 0.62, "hole_barrier_eV": 1.37, "hse06_band_gap_eV": 1.99, "interface_energy_J_per_m2": -2.24, "interface_energy_with_no_reservoir_J_per_m2": -1.8, "values_are": "means over the cells", "cells_without_a_result": 0, "barrier_standard_error_eV": 0.15, "barrier_standard_error_is": "from the difference between a cell's two interfaces", "chemical_potentials_against_the_elements_eV": {"Al": -0.63, "As": -0.63, "La": 0.0}, "cells": [{"contact_face": "(110)", "contact_strains_percent": [-7.0, -7.0], "area_angstrom2": 68.4, "formula": "Al35As41La30", "electron_barrier_eV": 0.62, "hole_barrier_eV": 1.37, "interface_energy_J_per_m2": -2.24, "rough_electron_barriers_at_the_semiconductors_upper_and_lower_faces_from_the_field_in_its_middle_eV": [0.77, 0.47], "depth_of_the_deepest_atom_whose_bonding_differs_from_the_bulks_angstrom": 4.1, "k_mesh": [4, 4, 1], "largest_force_eV_per_angstrom": 0.192, "relaxation_settled": true, "thickest_mixed_layer_angstrom": 5.0, "contact_atoms": 30, "contact_atoms_over_3.6_angstrom_from_the_semiconductors": 6, "structure_from_the_learned_potential": {"lattice_angstrom": [[4.014, 5.676, 0.0], [-8.028, 5.676, 0.0], [0.552, 1.953, 40.412]], "species": ["La", "La", "As", "La", "As", "La", "Al", "As", "As", "La", "La", "La", "As", "La", "Al", "As", "Al", "Al", "As", "As", "Al", "Al", "Al", "As", "Al", "As", "As", "Al", "As", "Al", "As", "Al", "As", "Al", "As", "Al", "As", "Al", "As", "Al", "As", "Al", "As", "Al", "As", "Al", "As", "Al", "As", "Al", "As", "Al", "As", "Al", "As", "Al", "As", "Al", "As", "Al", "As", "Al", "As", "Al", "As", "Al", "As", "Al", "As", "Al", "As", "As", "As", "Al", "Al", "Al", "Al", "As", "Al", "La", "As", "La", "As", "La", "La", "La", "As", "As", "La", "As", "La", "La", "La", "La", "La", "La", "La", "La", "La", "La", "La", "La", "La", "La", "La", "La"], "cartesian_positions_angstrom": [[-0.972, 6.736, -16.898], [-7.074, 6.758, -16.285], [1.784, 6.975, -15.464], [-3.313, 4.076, -14.936], [-0.271, 3.996, -15.582], [2.602, 4.271, -14.617], [-3.757, 7.181, -15.62], [-2.333, 9.359, -15.491], [-5.408, 7.096, -13.757], [-0.699, 6.375, -13.303], [-0.431, 2.116, -12.869], [-5.957, 4.644, -12.375], [1.116, 4.565, -11.949], [-4.479, 8.469, -11.263], [-3.044, 3.602, -11.835], [-1.894, 7.172, -10.301], [-4.266, 11.387, -10.225], [0.239, 5.82, -10.024], [-2.002, 1.867, -10.116], [-6.066, 6.688, -9.84], [-3.794, 5.411, -10.018], [-2.0, 8.481, -8.104], [-6.058, 8.426, -8.033], [0.064, 4.324, -8.058], [-1.946, 2.935, -7.94], [-4.092, 9.884, -8.151], [-3.999, 4.221, -7.926], [-4.014, 5.676, -6.021], [-2.007, 7.095, -6.021], [-8.028, 5.676, -6.021], [-6.021, 7.095, -6.021], [0.0, 5.676, -6.021], [-2.007, 1.419, -6.021], [-2.007, 8.514, -4.014], [-4.014, 4.257, -4.014], [-6.021, 8.514, -4.014], [-4.014, 9.934, -4.014], [-2.007, 2.838, -4.014], [0.0, 4.257, -4.014], [-4.014, 5.676, -2.007], [-2.007, 7.095, -2.007], [0.0, 0.0, -2.007], [-6.021, 7.095, -2.007], [0.0, 5.676, -2.007], [-2.007, 1.419, -2.007], [-2.007, 8.514, 0.0], [-4.014, 4.257, 0.0], [-6.021, 8.514, 0.0], [-4.014, 9.934, 0.0], [-2.007, 2.838, 0.0], [0.0, 4.257, 0.0], [-4.014, 5.676, 2.007], [-2.007, 7.095, 2.007], [-8.028, 5.676, 2.007], [-6.021, 7.095, 2.007], [0.0, 5.676, 2.007], [-2.007, 1.419, 2.007], [-2.007, 8.514, 4.014], [-4.014, 4.257, 4.014], [2.007, 2.838, 4.014], [-4.014, 9.934, 4.014], [-2.007, 2.838, 4.014], [0.0, 4.257, 4.014], [-4.014, 5.676, 6.021], [-2.007, 7.095, 6.021], [-8.028, 5.676, 6.021], [-6.021, 7.095, 6.021], [0.0, 5.676, 6.021], [-2.007, 1.419, 6.021], [-5.78, 8.53, 7.913], [-4.043, 4.346, 8.096], [0.079, 4.201, 8.112], [-3.867, 10.116, 8.085], [-2.012, 8.47, 8.048], [-2.04, 2.849, 8.144], [-4.527, 6.687, 9.568], [-4.979, 9.69, 10.258], [-2.099, 7.033, 10.16], [0.058, 5.47, 10.304], [0.739, 1.843, 10.578], [-2.291, 1.867, 10.496], [-4.614, 3.851, 11.05], [-3.305, 10.469, 11.906], [-3.947, 7.667, 12.617], [1.976, 5.602, 12.827], [-1.158, 4.172, 13.321], [1.164, 2.44, 13.565], [-3.842, 4.958, 13.788], [-6.571, 5.337, 14.681], [0.267, 5.819, 15.468], [-0.198, 8.719, 16.03], [2.013, 3.428, 16.221], [-0.872, 1.351, 16.226], [-2.783, 6.596, 16.205], [-5.221, 6.223, 18.555], [-1.316, 4.28, 17.678], [-3.429, 9.734, 18.14], [0.693, 6.377, 18.705], [-3.329, 4.146, 19.96], [-0.038, 1.798, 19.988], [-1.966, 7.697, 19.911], [2.318, 3.969, 20.183], [2.005, 6.889, 22.398], [-2.947, 10.754, 22.031], [-1.061, 4.854, 22.213], [-4.122, 6.998, 22.242]]}, "structure_relaxed_in_r2scan": {"lattice_angstrom": [[4.014, 5.676, 0.0], [-8.028, 5.676, 0.0], [0.788, 1.876, 40.68]], "species": ["La", "La", "As", "La", "As", "La", "Al", "As", "As", "La", "La", "La", "As", "La", "Al", "As", "Al", "Al", "As", "As", "Al", "Al", "Al", "As", "Al", "As", "As", "Al", "As", "Al", "As", "Al", "As", "Al", "As", "Al", "As", "Al", "As", "Al", "As", "Al", "As", "Al", "As", "Al", "As", "Al", "As", "Al", "As", "Al", "As", "Al", "As", "Al", "As", "Al", "As", "Al", "As", "Al", "As", "Al", "As", "Al", "As", "Al", "As", "Al", "As", "As", "As", "Al", "Al", "Al", "Al", "As", "Al", "La", "As", "La", "As", "La", "La", "La", "As", "As", "La", "As", "La", "La", "La", "La", "La", "La", "La", "La", "La", "La", "La", "La", "La", "La", "La", "La"], "cartesian_positions_angstrom": [[-1.007, 6.737, -16.934], [-7.064, 6.725, -16.305], [1.736, 6.995, -15.488], [-3.371, 4.108, -14.942], [-0.284, 3.96, -15.64], [2.565, 4.278, -14.689], [-3.742, 7.174, -15.628], [-2.369, 9.337, -15.515], [-5.37, 7.07, -13.752], [-0.786, 6.363, -13.326], [-0.444, 2.056, -12.874], [-6.016, 4.664, -12.301], [1.072, 4.547, -11.982], [-4.485, 8.589, -11.343], [-3.069, 3.572, -11.856], [-1.906, 7.177, -10.296], [-4.177, 11.414, -10.132], [0.227, 5.79, -10.046], [-2.006, 1.815, -10.101], [-6.006, 6.762, -9.844], [-3.749, 5.437, -10.035], [-1.997, 8.478, -8.12], [-6.048, 8.446, -8.024], [0.058, 4.324, -8.055], [-1.952, 2.926, -7.957], [-4.073, 9.902, -8.101], [-4.001, 4.226, -7.935], [-4.014, 5.676, -6.021], [-2.007, 7.095, -6.021], [-8.028, 5.676, -6.021], [-6.021, 7.095, -6.021], [0.0, 5.676, -6.021], [-2.007, 1.419, -6.021], [-2.007, 8.514, -4.014], [-4.014, 4.257, -4.014], [-6.021, 8.514, -4.014], [-4.014, 9.934, -4.014], [-2.007, 2.838, -4.014], [0.0, 4.257, -4.014], [-4.014, 5.676, -2.007], [-2.007, 7.095, -2.007], [0.0, 0.0, -2.007], [-6.021, 7.095, -2.007], [0.0, 5.676, -2.007], [-2.007, 1.419, -2.007], [-2.007, 8.514, 0.0], [-4.014, 4.257, 0.0], [-6.021, 8.514, 0.0], [-4.014, 9.934, 0.0], [-2.007, 2.838, 0.0], [0.0, 4.257, 0.0], [-4.014, 5.676, 2.007], [-2.007, 7.095, 2.007], [-8.028, 5.676, 2.007], [-6.021, 7.095, 2.007], [0.0, 5.676, 2.007], [-2.007, 1.419, 2.007], [-2.007, 8.514, 4.014], [-4.014, 4.257, 4.014], [2.007, 2.838, 4.014], [-4.014, 9.934, 4.014], [-2.007, 2.838, 4.014], [0.0, 4.257, 4.014], [-4.014, 5.676, 6.021], [-2.007, 7.095, 6.021], [-8.028, 5.676, 6.021], [-6.021, 7.095, 6.021], [0.0, 5.676, 6.021], [-2.007, 1.419, 6.021], [-5.826, 8.565, 7.906], [-4.058, 4.358, 8.073], [0.041, 4.218, 8.094], [-3.905, 10.106, 8.076], [-2.031, 8.489, 8.023], [-2.084, 2.859, 8.148], [-4.558, 6.904, 9.653], [-4.984, 9.689, 10.315], [-2.069, 7.058, 10.099], [0.057, 5.514, 10.287], [0.712, 1.93, 10.578], [-2.342, 1.93, 10.521], [-4.652, 3.971, 10.973], [-3.376, 10.58, 11.915], [-3.831, 7.729, 12.62], [1.871, 5.626, 12.863], [-1.193, 4.016, 13.406], [1.355, 2.533, 13.593], [-3.881, 4.992, 13.708], [-6.63, 5.362, 14.696], [0.186, 5.808, 15.583], [-0.075, 8.784, 15.994], [1.958, 3.454, 16.359], [-1.007, 1.335, 16.173], [-2.812, 6.709, 16.1], [-5.02, 6.318, 18.641], [-1.332, 4.098, 17.683], [-3.083, 9.893, 18.165], [0.681, 6.415, 18.852], [-3.089, 4.037, 20.27], [-0.021, 1.608, 19.946], [-2.048, 7.742, 20.04], [2.184, 3.838, 20.39], [2.391, 6.685, 22.611], [-2.776, 10.603, 22.254], [-0.951, 4.869, 22.511], [-3.867, 6.84, 22.605]]}}], "notes_on_the_results": {"notes": ["in cell 1 the two interfaces together are rich in the semiconductor's anions, as the search could choose among a face's endings and add atoms; a real contact with fewer to draw on could have another barrier", "in its cell the two crystals have mixed, so the interface isn't abrupt: the barrier there is that of the mixed layer found, and not of the contact's own crystal and face, and the interface energy includes the heat of that reaction, as far as this thin cell and short search let it go", "the search could add or remove atoms at the chemical potentials given, as if from a reservoir, and the interface energy includes what that gained; had the two crystals been their only source, with pure elements left over, the same cells would give −1.80 J/m², or less if those elements reacted in turn", "in cell 1 the thin contact has sheared, changed its structure or lost its order, as most atoms in its middle have left its crystal's sites, and the interface energy includes what that gained"]}, "run_times": ["structure search with the learned potential PET-MAD (106 atoms): 453 s on 16 vCPUs (AMD EPYC).", "r²SCAN relaxation in our DFT code (106 atoms): 228 s on 16 vCPUs (AMD EPYC).", "r²SCAN single point in our DFT code (106 atoms): 530 s on 16 vCPUs (AMD EPYC)."]}